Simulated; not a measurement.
{"formula": "Cu2ZnGeS4", "space_group": "I-42m", "property": "surface energy and band edges", "of": {"face": "(1 1 0)", "terminations": ["Cu2S2, with ZnGeS2 at 1.87 Å beneath it as cut", "ZnGeS2, with Cu2S2 at 1.87 Å beneath it as cut"]}, "method": {"name": "r²SCAN on a slab", "program": "dft"}, "notes": ["The cut breaks 5.0 Cu–S (2.28 Å), 2.5 Ge–S (2.26 Å) and 2.5 Zn–S (2.35 Å) bonds per nm², for the two new faces together.", "The slab's two sides differ, so its energy and stress are their means, and any pair of numbers is in the order of the terminations.", "The slab is bare and stoichiometric. A learned potential (PET-OMat) chose its cut.", "The remaining notes are on the crystal's structure and ground state.", "r²SCAN puts Cu's and Ag's filled d levels too high, so such a compound's gap is typically 0.6 to 1.1 eV too narrow, and can close."], "caution": "Some of these results are doubtful; see the notes after them.", "values": {"mean_surface_energy_J_per_m2": null, "ionisation_energy_eV": null, "electron_affinity_eV": null}, "structure": {"cell": {"a": 5.28, "c": 10.626}, "sites": [["Cu", "4d", 0, 0.5, 0.25], ["Zn", "2a", 0, 0, 0], ["Ge", "2b", 0, 0, 0.5], ["S", "8i", 0.2422, 0.2422, 0.373]], "relaxed_in": "r²SCAN", "starting_structure": "a calculated one from the Materials Project", "slab": {"atoms": 40, "thickness_A": 18.7, "surface_cell": {"a": 6.49, "b": 6.49, "gamma": 109.8}}}, "ground_state": {"method": "r²SCAN", "program": "dft", "energy_above_hull_meV_per_atom": 0, "magnetic_order": "none"}, "notes_on_the_results": {"notes": ["As cut, the slab has an electric field inside, from a polar cut or from charge that passes between its sides, and it wasn't relaxed. Another termination of this face needn't have one. Such a field tilts a slab's levels, and makes its energy depend on its thickness. So its figures are unreliable, and none is given as a value."], "on_the_method": {"known_error": "None applies, since it gives no value."}}, "run_times": {"this_property": ["The learned potential PET-OMat, screening and relaxations of candidate slabs, 4 runs (at most 128 atoms): from 41 s (1 face) to 3.8 min (13 faces) on 16 vCPUs (AMD EPYC), summing to 6.0 min.", "r²SCAN relaxation in a fixed cell, 8 runs (cell with vacuum): from 45 s (24 atoms, 25 k-points, 4 steps) to 18 min (80 atoms, 12 k-points, 4 steps) on 16 vCPUs (AMD EPYC), summing to 45 min.", "r²SCAN single point, 9 runs: from 11 s (8 atoms, 252 k-points) to 1.7 min (8 atoms, 1,584 k-points) on 4 vCPUs (AMD EPYC), summing to 5.3 min.", "r²SCAN single point, 16 runs: from 16 s (16 atoms, 120 k-points) to 7.0 min (80 atoms, 15 k-points, cell with vacuum) on 16 vCPUs, summing to 34 min.", "r²SCAN single point (80 atoms, 54 k-points, cell with vacuum): 6.7 min on 32 vCPUs (AMD EPYC).", "r²SCAN single point with band energies, 4 runs (cell with vacuum): from 75 s (32 atoms, 36 k-points, bands at 28 k-points) to 15 min (80 atoms, 18 k-points, bands at 18 k-points) on 16 vCPUs, summing to 32 min.", "r²SCAN single point with band energies, 2 runs (8 atoms, bands at 1 k-point): 4 s (5×5×5 k-mesh) and 4 s (147 k-points) on 4 vCPUs (AMD EPYC).", "HSE06 single point with band energies (8 atoms, 5×5×5 k-mesh, bands at 1 k-point): 34 s on 16 vCPUs (AMD EPYC).", "HSE06 single point, 3 runs (cell with vacuum): from 3.8 min (24 atoms, 9 k-points) to 20 min (48 atoms, 6 k-points) on 16 vCPUs (AMD EPYC), summing to 29 min.", "HSE06 single point, unfinished (48 atoms, 8 k-points, cell with vacuum): 5.0 h on 16 vCPUs (AMD EPYC).", "Together these used 123 vCPU-hours.", "These runs were for 6 cuts of its faces together."]}}